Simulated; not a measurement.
{"formula": "Cu2ZnSiTe2Se2", "space_group": "C2", "property": "surface energy and band edges", "of": {"face": "(1 1 0)", "terminations": ["half a plane of Zn, with Te at 0.76 Å beneath it as cut", "half a plane of Zn, with Se at 0.61 Å beneath it as cut"]}, "method": {"name": "r²SCAN on a slab, with HSE06 for the band edges that are marked so", "program": "dft", "known_error": "In our tests on ten faces, ionisation energies were on average 0.4 eV off in HSE06 and 0.8 in r²SCAN, and up to 1.1 and 1.7 too low (MgO), and seven faces' affinities 0.3 and 0.4 eV off on average, and up to 0.9 and 1.2; the surface energy is untested."}, "notes": ["The cut leaves half of one plane on each side, and a face that ends in a whole plane can have very different values.", "The cut breaks 2.7 Cu–Se (2.41 Å), 2.7 Cu–Te (2.55 Å), 2.7 Zn–Se (2.50 Å) and 2.7 Zn–Te (2.66 Å) bonds per nm², for the two new faces together.", "The slab's two sides differ, so its energy and stress are their means, and any pair of numbers is in the order of the terminations.", "The slab is bare and stoichiometric. A learned potential (PET-OMat) chose its cut and starting positions, from which r²SCAN relaxed it, with its middle held. A reconstruction may have been missed.", "The values leave out spin–orbit coupling.", "The remaining notes are on the crystal's structure and ground state.", "r²SCAN puts Cu's and Ag's filled d levels too high, so such a compound's gap is typically 0.6 to 1.1 eV too narrow, and can close."], "caution": "Some of these results are doubtful; see the notes after them.", "structure": {"cell": {"a": 12.779, "b": 5.76, "c": 5.737, "beta": 115.88}, "sites": [["Cu", "4c", 0.2498, 0, 0.2779], ["Zn", "2a", 0, 0.4869, 0], ["Si", "2b", 0, 0.0264, 0.5], ["Te", "4c", 0.1314, 0.7658, 0.8697], ["Se", "4c", 0.1234, 0.2446, 0.3836]], "relaxed_in": "r²SCAN", "starting_structure": "a calculated one from the Open Quantum Materials Database", "slab": {"atoms": 64, "thickness_A": 20.6, "surface_cell": {"a": 7.01, "b": 10.81, "gamma": 103.1}}}, "values": {"mean_surface_energy_J_per_m2": 0.42, "ionisation_energy_eV": [4.47, 5.17], "electron_affinity_eV": [3.75, 4.45], "ionisation_energy_hse06_eV": [4.89, 5.66], "electron_affinity_hse06_eV": [3.53, 4.31], "mean_tensile_surface_stress_averaged_over_directions_N_per_m": 0.2, "outer_atoms_move_out_from_slab_middle_A": [{"Zn": -0.86}, {"Zn": -1.82}]}, "ground_state": {"method": "r²SCAN", "program": "dft", "energy_above_hull_meV_per_atom": 37, "magnetic_order": "none"}, "notes_on_the_results": {"notes": ["Relaxing forms new Cu–Zn bonds of 2.49 Å.", "It moves Zn atoms by up to 2.1 Å, so the values are of a face that has rearranged, and may no longer end as it was cut."]}, "run_times": {"this_property": ["The learned potential PET-OMat, first guess at the structure, which DFT may not use (8 atoms): 7 s on 4 vCPUs (Intel Xeon).", "The learned potential PET-OMat, screening and relaxations of candidate slabs, 3 runs (at most 128 atoms): from 50 s (1 face) to 6.0 min (15 faces) on 16 vCPUs (AMD EPYC), summing to 8.2 min.", "r²SCAN relaxation in a fixed cell (24 atoms, 16 k-points, cell with vacuum, 5 steps): 83 s on 4 vCPUs (Intel Xeon 6975P-C).", "r²SCAN relaxation in a fixed cell (32 atoms, 16 k-points, cell with vacuum, 4 steps): 5 s on one H100 GPU.", "r²SCAN single point, 3 runs: from 21 s (8 atoms, 150 k-points) to 90 s (24 atoms, 25 k-points, cell with vacuum) on 4 vCPUs (Intel Xeon), summing to 3.0 min.", "r²SCAN single point with band energies (32 atoms, 25 k-points, bands at 28 k-points, cell with vacuum): 5 s on one H100 GPU.", "r²SCAN single point with band energies (8 atoms, 5×5×5 k-mesh, bands at 1 k-point): 27 s on 4 vCPUs (Intel Xeon Platinum 8488C).", "HSE06 single point with band energies (8 atoms, 75 k-points, bands at 2 k-points): 37 s on 16 vCPUs (AMD EPYC).", "r²SCAN single point with band energies (8 atoms, 75 k-points, bands at 1 k-point): 14 s on 4 vCPUs (AMD EPYC).", "r²SCAN single point with band energies, 3 runs (64 atoms, cell with vacuum): from 2.5 min (12 k-points, bands at 17 k-points) to 2.7 min (15 k-points, bands at 18 k-points) on 16 vCPUs (AMD EPYC), summing to 7.9 min.", "r²SCAN single point, 2 runs: 28 s (24 atoms, 9 k-points, cell with vacuum) and 73 s (16 atoms, 84 k-points) on 4 vCPUs (AMD EPYC).", "r²SCAN single point, 17 runs: from 16 s (16 atoms, 105 k-points) to 5.0 min (64 atoms, 48 k-points, cell with vacuum) on 16 vCPUs (AMD EPYC), summing to 25 min.", "HSE06 single point, 4 runs (cell with vacuum): from 54 s (24 atoms, 9 k-points) to 4.5 min (48 atoms, 6 k-points) on 16 vCPUs (AMD EPYC), summing to 13 min.", "r²SCAN relaxation in a fixed cell, 6 runs (cell with vacuum): from 75 s (48 atoms, 8 k-points, 7 steps) to 4.0 min (48 atoms, 12 k-points, 13 steps) on 16 vCPUs (AMD EPYC), summing to 17 min.", "Together these used 20 vCPU-hours and 10 s of an H100.", "These runs were for 4 cuts of its faces together."]}}